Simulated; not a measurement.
{"formula": "La3BCCl3", "space_group": "P-1", "property": "plasma frequency and Fermi velocity", "method": {"name": "r²SCAN", "program": "The DFT code and BoltzTraP2 26.3.1", "known_error": "In our tests on 28 metals, its plasma frequencies missed the measured ones by 13% in the median and were mostly too high, most of all in the magnets Fe and FeSn, at 1.7 and 2.6 times the measured."}, "notes": ["BoltzTraP2 interpolated the bands from 422 irreducible k-points. The sums over the Fermi surface are at 300 K, without spin–orbit coupling. The plasma frequency is Drude's, unscreened. All electrons are taken to have one mean free path λ, which isn't calculated. Correlations that make electrons heavier are left out.", "These are the figures of the magnetic order that is given, and can change much with that order.", "The remaining notes are on the crystal's structure and ground state.", "Without a U, r²SCAN can turn an insulating oxide or halide with moments into a metal."], "caution": "Some of these results are doubtful; see the notes after them.", "structure": {"cell": {"a": 3.891, "b": 8.243, "c": 11.339, "alpha": 100.61, "beta": 91.63, "gamma": 90.67}, "sites": [["La", "2i", 0.2131, 0.298, 0.1133], ["La", "2i", 0.2208, 0.898, 0.1862], ["La", "2i", 0.2561, 0.7863, 0.6005], ["B", "2i", 0.3363, 0.9534, 0.9543], ["C", "2i", 0.2861, 0.8889, 0.8174], ["Cl", "2i", 0.244, 0.4691, 0.3663], ["Cl", "2i", 0.261, 0.1473, 0.5973], ["Cl", "2i", 0.2675, 0.4047, 0.8746]], "relaxed_in": "r²SCAN", "starting_structure": "a measured one from the Crystallography Open Database"}, "values": {"plasma_frequency_eV": 1.3, "rms_fermi_velocity_1e5_m_per_s": 2.81, "resistivity_times_mean_free_path_1e-16_ohm_m2": 83.3, "lowest_plasma_frequency_eV": 0.48, "highest_plasma_frequency_eV": 2.12, "resistivity_times_mean_free_path_along_best_axis_1e-16_ohm_m2": 31.7, "resistivity_times_mean_free_path_along_worst_axis_1e-16_ohm_m2": 581}, "ground_state": {"method": "r²SCAN", "program": "dft", "energy_above_hull_meV_per_atom": 0, "magnetic_order": "antiferromagnetic"}, "notes_on_the_results": {"notes": ["The plasma frequency is 2.12 eV along a, 0.62 at 15° from b and 0.48 at 15° from the normal to the ab plane, with a root mean square of 1.30. On their own k-mesh, these sums have 0.18 states per eV and atom at the Fermi level.", "The resistivity times λ is 31.7 × 10⁻¹⁶ Ω m² along a, 356 at 13° from b and 581 at 13° from the normal to the ab plane, with a harmonic mean of 83.3.", "Its free electrons move almost only along one direction. Such a metal often opens a gap by a Peierls distortion, which needs a larger cell or less symmetry than the relaxation allows.", "The remaining notes are on the crystal's structure and ground state.", "The crystal's relaxation began in space group P2_1/m with 16 atoms in the primitive cell, and didn't keep that symmetry.", "Each spin is spread over several atoms or lies between them. The spin density's absolute value adds up to 0.64 μB per formula unit, and the moments within atomic spheres, without their signs, to 0.06. The state that counts as parallel spins has a net moment of 0.81 μB per formula unit. DFT often gives a metal weak moments that the real one lacks, so this one's may not be real.", "Against the structure on which the magnetic orders were first compared, the lowest one's relaxation strains the crystal by up to 3.4% and shifts atoms by up to 0.34 Å."]}, "run_times": {"this_property": ["r²SCAN single point with band energies, 5 runs (32 atoms, 147 k-points, spin-polarised): from 5.2 min (bands at 422 k-points) to 8.5 min (bands at 320 k-points) on 16 vCPUs (Intel Xeon), summing to 32 min.", "BoltzTraP2, band interpolation and Boltzmann transport, 3 runs (32 atoms, 12 bands): from 4 s (61 irreducible k-points) to 6 s (422 irreducible k-points) on 16 vCPUs (AMD EPYC), summing to 14 s.", "Together these used 8.7 vCPU-hours."]}}